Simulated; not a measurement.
{"formula": "Gd2Re3B6", "space_group": "C2/c", "property": "Bader charges", "method": {"name": "r²SCAN, with Bader's analysis of the density", "program": "our DFT code", "known_error": "In our tests on over 100 crystals, our DFT code's and VASP's mean charges of an element differed by 0.01 e in the median, and by about 0.3 e at most, in perchlorates, where our DFT code's match a calculation with all the electrons."}, "notes": ["Sites are numbered by element in the order of the structure's list, and are given only where an element's atoms differ by 0.05 e or more.", "A Bader charge is not an oxidation state: in a salt it's usually smaller, and in an alloy it also counts how the atoms share the space.", "Our own script averages the atoms' charges, and gives any maximum of the density on a bond between two like atoms of a non-metal or metalloid to those atoms.", "Electrons between the atoms, as in an electride, count as an atom's unless the density has a maximum there.", "The values leave out spin–orbit coupling.", "The remaining notes are on the crystal's structure and ground state.", "r²SCAN can choose the wrong magnetic order in a metal."], "caution": "The crystal's structure or ground state is in some doubt; see the notes after the results.", "values": {"mean_charges_e": {"Gd": 1.55, "Re": 0.17, "B": -0.6}, "charges_of_unlike_sites_e": {"B1": -0.48, "B2": -0.63, "B3": -0.69}, "mean_basin_volumes_Å3": {"Gd": 15.3, "Re": 16.0, "B": 9.0}}, "structure": {"cell": {"a": 6.779, "b": 10.438, "c": 7.507, "beta": 91.06}, "sites": [["Gd", "8f", 0.229, 0.1728, 0.1761], ["Re", "4e", 0, 0.9131, 0.25], ["Re", "8f", 0.1014, 0.4086, 0.4114], ["B", "8f", 0.1039, 0.0462, 0.4655], ["B", "8f", 0.1271, 0.2138, 0.5207], ["B", "8f", 0.1995, 0.4517, 0.1307]], "relaxed_in": "r²SCAN", "starting_structure": "a calculated one from the Open Quantum Materials Database"}, "ground_state": {"method": "r²SCAN", "program": "our DFT code", "energy_above_hull_meV_per_atom": 0, "magnetic_order": "ferromagnetic", "kind_of_order_is_decided_in_this_method": false}, "notes_on_the_results": {"notes": ["The remaining notes are on the crystal's structure and ground state.", "The magnetic order is undecided, since the lowest states are too close to rank with confidence."]}, "run_times": {"this_property": ["Our DFT code, r²SCAN single point with Bader charges (22 atoms, 360 k-points, spin-polarised): 1.7 min on 16 vCPUs (AMD EPYC)."]}}